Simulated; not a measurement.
{"material": "amorphous SiO₂/largely crystalline HfO₂ with an oxide layer of 50% Dy and 50% P", "family": "dipole layers between amorphous silica and largely crystalline hafnia", "design": {"dopant": "Dy", "codopant": "P", "share": 50}, "added_cations_1e14_per_cm2": {"Dy": 3.63, "P": 3.63}, "method": "Learned potentials made this structure. NEP89 quenched the two films, and PET-MAD relaxed them, and then, with every mass set to 25 u, melted the middle of the stack at 5000 K, held it at 3200 K for 4.5 ps, cooled it to 1400 K in 9 ps and then to 100 K, and relaxed it. r²SCAN in our DFT code at 500 eV (PAW, Γ point, dipole correction) then relaxed it for up to 12 steps, towards 0.12 eV/Å. Atoms tagged 0 stayed where the potentials put them, and those tagged 2 moved as one body. The undoped stacks' and crystalline oxides' values were calculated beforehand in our DFT code, with the same PAW files. A threshold shift is the vacuum step of a blank, which is the same stack with a layer of HfO₂, less this stack's. The learned potential is poor for open 4f shells, so it melted Y in place of Dy, and only the DFT relaxation tells the two apart. There Dy is trivalent, with its 4f electrons held in the core, so their levels are left out of the gap. In trials with P alone, no chain of bonds joined the silica to the hafnia in 3 of 16 cells. The shift of such a cell is that of two separate faces with the oxide between them, and not of a bonded gate stack.", "check_against_measurements": "This method missed its check: for six elements, differences between mean shifts were 0.32 V off, where 0.25 was allowed and predicting no change gives 0.44. That supports a large change's direction, and not its size. The other quantities are unchecked. Measured with Dy alone, in other stacks: about −0.25 V from a 1 nm cap, of which an unknown share reached the interface (Van Elshocht et al., Journal of Vacuum Science and Technology B 27, 209, 2009). No measured shift was compared for P.", "limits": "There is no silicon channel, gate metal or fixed charge, and the layer was put at the interface by hand. The potentials have no explicit long-range electrostatics. PET-MAD's energies favour large dipoles more than r²SCAN's do, so it probably exaggerates differences between layers. The slab's free faces can set its gap. The melt's height is fixed by an assumed volume for each oxide, which the added thickness mostly repeats.", "note": "This is one small glass. Its step scatters from glass to glass by 0.6 to 1.2 V, depending on the layer, so only the mean of many is a prediction. A state's shares are as our DFT code divides it among the atoms, and another division would give other shares.", "caution": "Some of these results are doubtful; see the notes after them.", "zero_of_the_shifts": "The blank only adds HfO₂ to HfO₂, which should shift nothing, yet its vacuum step lies 0.26 ± 0.05 V from that of the stack with no layer, for an unknown cause. So the zero of these shifts is unsure by about that much, and those from the blank were mostly more negative than the measured ones. This layer's mean shift is negative from the blank and positive from the stack with no layer, so the calculation doesn't show which way it moves a threshold.", "threshold_shift_of_all_cells_V": {"mean": -0.204, "standard_error": 0.08, "cells": 128, "mean_from_the_stack_with_no_layer": 0.061}, "r2SCAN": {"vacuum_step_hafnia_less_silica_eV": -1.589, "slab_gap_eV": 3.66, "highest_filled_state_shares": {"O": 0.93, "Si": 0.0, "Hf": 0.07, "P": 0.0, "Dy": 0.0}, "lowest_empty_state_shares": {"O": 0.48, "Si": 0.0, "Hf": 0.5, "P": 0.01, "Dy": 0.01}, "threshold_shift_V": 0.855, "largest_force_left_eV_per_angstrom": 0.078, "dopants": {"Dy": {"effective_coordination_number": 5.25, "oxygen_bond_angstrom": 2.25, "share_of_its_oxygens_on_Si": 0.25, "share_of_its_oxygens_on_Hf": 0.55}, "P": {"effective_coordination_number": 3.92, "oxygen_bond_angstrom": 1.542, "share_of_its_oxygens_on_Si": 0.19, "share_of_its_oxygens_on_Hf": 0.44}}, "Si_O_Si_bridges": 44, "oxygens_on_one_Si": 8, "O_O_bonds": 0}, "structure_from_the_learned_potentials": {"cell_angstrom": [10.5, 10.5, 30.0], "elements": "O O Si O O O O O O O Si O O O Si Si O O Si Si O O Si Si O O Si O Si Si O Si Si Si Si Si O Si Si O Si O Si O O O O O Si O O O O O O Si O O O O O O O Si O O Si O O O O O O Hf Hf Hf O O O Hf O O O O O Hf O O O Hf Hf Hf O O O Hf O O O O O Hf O O O O O O O Hf O O O O Hf O Hf O O Hf Hf O O O Hf O O O O O Hf O Hf Hf Hf Hf O Hf O O O Hf O Hf O O O O P O O Dy O O O P O Dy Dy P O P O O Dy O O O", "tags": "101000101101001011110110100000111000111111111010111100001000001000010111221122212111221111121222212112122121221211111212211122222221111211122221111111111111111111111111", "positions_angstrom": [[8.345, 9.198, 10.051], [10.096, 2.97, 6.207], [1.397, 9.522, 11.303], [10.276, 7.886, 8.33], [8.275, 9.634, 7.687], [0.673, 5.413, 7.448], [8.215, 4.039, 10.584], [6.567, 9.819, 5.542], [0.821, 6.238, 9.894], [0.966, 0.3, 12.178], [7.968, 6.648, 6.556], [6.056, 4.645, 15.46], [10.433, 0.871, 7.751], [6.603, 4.826, 8.548], [6.359, 7.02, 12.215], [10.237, 1.318, 6.197], [3.655, 6.476, 11.202], [10.212, 1.905, 13.776], [5.507, 1.89, 11.546], [0.525, 6.563, 11.461], [8.426, 7.992, 5.7], [3.926, 1.625, 11.135], [6.648, 6.069, 14.929], [3.906, 7.888, 8.106], [0.56, 8.172, 11.602], [9.047, 0.356, 5.572], [1.273, 0.52, 8.582], [5.052, 3.951, 6.726], [8.095, 9.594, 6.074], [8.754, 8.41, 8.638], [5.823, 3.34, 10.788], [3.993, 8.062, 11.091], [3.233, 2.508, 9.957], [2.573, 0.771, 6.042], [4.541, 2.48, 7.177], [5.128, 10.182, 6.207], [2.914, 9.101, 11.692], [10.185, 1.318, 12.283], [7.976, 0.245, 10.609], [5.774, 6.397, 13.597], [6.734, 4.543, 10.19], [5.43, 8.258, 11.792], [2.989, 5.069, 11.746], [2.896, 4.011, 10.493], [1.531, 5.595, 12.247], [2.347, 10.496, 7.478], [6.428, 0.634, 10.964], [4.578, 6.407, 7.957], [9.168, 2.889, 9.968], [10.251, 2.498, 11.133], [6.513, 5.935, 11.028], [8.437, 1.468, 9.61], [7.896, 7.128, 8.125], [5.435, 1.147, 6.889], [3.135, 2.264, 6.381], [9.962, 4.317, 7.169], [8.859, 0.423, 11.967], [4.354, 2.448, 8.784], [2.32, 7.533, 7.867], [6.473, 6.124, 6.199], [8.878, 5.3, 6.446], [1.109, 0.936, 5.362], [4.133, 8.498, 9.553], [0.96, 6.769, 8.342], [9.624, 3.639, 8.616], [4.681, 8.892, 7.092], [5.628, 5.337, 7.349], [1.881, 1.841, 9.33], [3.78, 10.468, 5.283], [9.83, 7.838, 14.239], [3.655, 4.403, 13.027], [1.124, 9.896, 9.734], [5.83, 5.542, 22.706], [7.085, 2.04, 24.288], [5.963, 3.678, 17.308], [6.053, 1.882, 20.618], [8.554, 5.544, 22.893], [5.831, 2.041, 22.706], [5.793, 0.291, 24.663], [3.966, 7.115, 19.075], [5.792, 7.297, 24.662], [7.112, 0.287, 20.668], [2.034, 0.497, 21.125], [4.425, 9.156, 19.27], [0.538, 3.793, 24.654], [9.67, 7.292, 23.181], [1.514, 10.073, 16.117], [10.18, 7.215, 21.025], [7.16, 3.592, 20.791], [3.079, 0.152, 19.528], [9.996, 8.995, 20.113], [7.087, 9.039, 24.288], [4.587, 0.425, 21.004], [3.306, 2.043, 22.902], [5.834, 9.037, 22.704], [9.668, 3.792, 23.18], [0.539, 0.292, 24.655], [7.793, 5.832, 19.992], [8.555, 9.041, 22.894], [4.592, 3.766, 21.036], [7.754, 2.152, 18.682], [4.418, 7.295, 23.192], [8.054, 8.525, 19.959], [8.235, 7.29, 24.711], [2.98, 3.792, 24.714], [2.358, 6.659, 20.118], [5.792, 3.795, 24.663], [1.508, 9.328, 19.053], [8.233, 3.792, 24.706], [1.83, 9.041, 24.288], [1.97, 3.806, 20.604], [0.538, 7.292, 24.655], [2.684, 1.55, 15.303], [9.932, 3.726, 20.93], [5.974, 5.318, 20.694], [2.106, 1.915, 18.936], [0.849, 1.941, 20.676], [0.581, 5.536, 22.698], [4.865, 5.209, 18.905], [1.832, 5.54, 24.286], [7.087, 5.542, 24.288], [3.189, 7.778, 17.339], [5.018, 7.184, 20.994], [8.209, 5.896, 14.331], [9.668, 0.293, 23.182], [3.303, 9.045, 22.902], [2.979, 0.293, 24.717], [3.304, 5.544, 22.9], [0.578, 2.04, 22.7], [8.234, 0.291, 24.709], [4.419, 0.293, 23.193], [6.02, 7.666, 18.568], [8.535, 4.049, 19.424], [1.232, 8.378, 17.293], [6.181, 9.074, 20.48], [4.42, 3.795, 23.191], [0.71, 6.404, 16.744], [3.401, 3.558, 19.094], [7.669, 4.776, 17.715], [0.58, 9.038, 22.7], [8.551, 2.041, 22.894], [1.832, 2.042, 24.286], [2.978, 7.292, 24.715], [0.873, 5.531, 20.652], [0.323, 3.865, 16.632], [4.085, 3.517, 16.844], [5.074, 2.358, 18.893], [7.782, 7.719, 12.68], [0.78, 5.054, 17.45], [9.134, 1.093, 16.887], [6.643, 7.27, 16.03], [0.358, 1.82, 15.704], [2.166, 4.876, 18.054], [9.898, 8.327, 18.143], [6.808, 2.064, 16.413], [2.992, 0.18, 15.932], [10.323, 5.186, 18.743], [7.99, 7.05, 18.073], [5.278, 9.022, 16.902], [8.955, 6.982, 13.435], [3.941, 9.784, 15.17], [7.7, 1.229, 17.379], [9.61, 6.184, 12.24], [6.995, 10.389, 17.605], [4.416, 3.18, 14.487], [3.61, 0.244, 17.354], [9.919, 0.424, 20.822], [5.585, 2.059, 13.134]]}, "structure_after_r2SCAN": {"cell_angstrom": [10.5, 10.5, 30.0], "elements": "O O Si O O O O O O O Si O O O Si Si O O Si Si O O Si Si O O Si O Si Si O Si Si Si Si Si O Si Si O Si O Si O O O O O Si O O O O O O Si O O O O O O O Si O O Si O O O O O O Hf Hf Hf O O O Hf O O O O O Hf O O O Hf Hf Hf O O O Hf O O O O O Hf O O O O O O O Hf O O O O Hf O Hf O O Hf Hf O O O Hf O O O O O Hf O Hf Hf Hf Hf O Hf O O O Hf O Hf O O O O P O O Dy O O O P O Dy Dy P O P O O Dy O O O", "tags": "101000101101001011110110100000111000111111111010111100001000001000010111221122212111221111121222212112122121221211111212211122222221111211122221111111111111111111111111", "positions_angstrom": [[8.35, 9.162, 10.05], [10.096, 2.97, 6.207], [1.394, 9.48, 11.292], [10.276, 7.886, 8.33], [8.275, 9.634, 7.687], [0.673, 5.413, 7.448], [8.192, 3.949, 10.581], [6.567, 9.819, 5.542], [0.926, 6.237, 9.874], [0.944, 0.238, 12.198], [7.968, 6.648, 6.556], [6.167, 4.045, 15.091], [10.433, 0.871, 7.751], [6.603, 4.826, 8.548], [6.328, 6.882, 12.192], [10.237, 1.318, 6.197], [3.674, 6.416, 11.224], [10.219, 1.869, 13.703], [5.52, 1.806, 11.433], [0.554, 6.548, 11.409], [8.426, 7.992, 5.7], [3.907, 1.598, 11.106], [6.738, 5.475, 14.601], [3.906, 7.888, 8.106], [0.528, 8.151, 11.609], [9.047, 0.356, 5.572], [1.273, 0.52, 8.582], [5.052, 3.951, 6.726], [8.095, 9.594, 6.074], [8.754, 8.41, 8.638], [5.803, 3.292, 10.747], [4.004, 8.003, 11.111], [3.217, 2.507, 9.94], [2.573, 0.771, 6.042], [4.541, 2.48, 7.177], [5.128, 10.182, 6.207], [2.903, 9.037, 11.693], [10.164, 1.286, 12.222], [7.967, 0.212, 10.542], [5.735, 6.078, 13.472], [6.733, 4.486, 10.159], [5.436, 8.169, 11.843], [2.963, 5.024, 11.755], [2.862, 4.0, 10.474], [1.528, 5.613, 12.265], [2.347, 10.496, 7.478], [6.398, 0.56, 10.799], [4.578, 6.407, 7.957], [9.168, 2.845, 9.933], [10.275, 2.444, 11.067], [6.518, 5.895, 10.942], [8.45, 1.429, 9.551], [7.896, 7.128, 8.125], [5.435, 1.147, 6.889], [3.135, 2.264, 6.381], [9.962, 4.317, 7.169], [8.826, 0.413, 11.912], [4.354, 2.448, 8.784], [2.32, 7.533, 7.867], [6.473, 6.124, 6.199], [8.878, 5.3, 6.446], [1.109, 0.936, 5.362], [4.154, 8.453, 9.574], [0.96, 6.769, 8.342], [9.624, 3.639, 8.616], [4.681, 8.892, 7.092], [5.628, 5.337, 7.349], [1.87, 1.843, 9.318], [3.78, 10.468, 5.283], [9.823, 7.229, 14.249], [3.579, 4.267, 13.002], [1.124, 9.892, 9.737], [6.325, 4.774, 22.183], [7.58, 1.272, 23.764], [6.35, 2.935, 16.825], [6.547, 1.116, 20.096], [9.048, 4.777, 22.369], [6.326, 1.273, 22.182], [6.288, -0.476, 24.139], [4.369, 6.381, 18.601], [6.286, 6.529, 24.138], [7.594, -0.472, 20.17], [2.51, -0.216, 20.614], [4.826, 8.43, 18.728], [1.033, 3.025, 24.131], [10.164, 6.525, 22.657], [1.895, 9.364, 15.592], [10.626, 6.444, 20.511], [7.6, 2.862, 20.277], [3.516, -0.561, 19.014], [10.45, 8.228, 19.612], [7.582, 8.271, 23.764], [5.078, -0.35, 20.476], [3.8, 1.276, 22.378], [6.328, 8.27, 22.181], [10.163, 3.025, 22.656], [1.034, -0.476, 24.131], [8.234, 5.101, 19.482], [9.05, 8.274, 22.37], [5.055, 3.018, 20.52], [8.176, 1.405, 18.212], [4.912, 6.528, 22.669], [8.51, 7.787, 19.443], [8.73, 6.523, 24.187], [3.475, 3.025, 24.191], [2.839, 6.05, 19.796], [6.287, 3.027, 24.139], [1.944, 8.621, 18.52], [8.727, 3.025, 24.183], [2.325, 8.274, 23.764], [2.42, 3.06, 20.175], [1.033, 6.525, 24.131], [3.003, 0.882, 14.843], [10.376, 2.964, 20.389], [6.421, 4.592, 20.175], [2.517, 1.207, 18.44], [1.286, 1.204, 20.161], [1.076, 4.769, 22.175], [5.287, 4.495, 18.423], [2.326, 4.773, 23.763], [7.582, 4.775, 23.764], [3.602, 7.049, 16.852], [5.471, 6.448, 20.508], [8.209, 5.292, 13.841], [10.163, -0.474, 22.658], [3.798, 8.277, 22.378], [3.474, -0.474, 24.193], [3.799, 4.776, 22.377], [1.073, 1.273, 22.176], [8.729, -0.476, 24.186], [4.914, -0.474, 22.67], [6.439, 6.954, 18.176], [8.967, 3.327, 18.927], [1.652, 7.666, 16.766], [6.614, 8.329, 19.953], [4.914, 3.027, 22.667], [1.203, 5.659, 16.215], [3.842, 2.82, 18.646], [8.022, 4.019, 17.224], [1.075, 8.27, 22.176], [9.046, 1.274, 22.37], [2.327, 1.274, 23.763], [3.472, 6.525, 24.192], [1.384, 4.815, 20.124], [0.927, 3.105, 16.301], [4.369, 2.837, 16.536], [5.496, 1.588, 18.399], [7.764, 7.489, 12.75], [1.241, 4.388, 17.038], [9.526, 0.3, 16.44], [6.952, 6.596, 15.739], [0.71, 1.136, 15.326], [2.565, 4.329, 17.823], [10.356, 7.544, 17.651], [7.231, 1.342, 15.939], [3.361, -0.505, 15.422], [10.694, 4.547, 18.238], [8.405, 6.345, 17.599], [5.632, 8.335, 16.459], [8.938, 6.577, 13.276], [4.317, 9.119, 14.661], [8.089, 0.487, 16.911], [9.575, 6.082, 11.936], [7.352, 9.669, 17.147], [4.31, 2.799, 14.268], [3.976, -0.438, 16.843], [10.396, -0.352, 20.328], [5.684, 1.865, 13.012]]}, "notes_on_the_results": {"known_limit": "Where our DFT code holds a lanthanide's 4f shell in the core, it uses pslibrary's PAW files with an added f projector. That projector was set by agreement with VASP, so a repeat in VASP isn't wholly independent. "}, "run_times": ["melt and quench of 2 cells with the learned potential PET-MAD, 64 runs (168 atoms): 2,572 to 6,268 s each on 4 vCPUs (AMD EPYC, Intel Xeon).", "r²SCAN relaxation in our DFT code, 128 runs (168 atoms): 143 to 1,090 s each on 16 vCPUs (AMD EPYC, Intel Xeon).", "HSE06 single point in our DFT code, 4 runs (168 atoms): 658 to 1,428 s each on 16 vCPUs (AMD EPYC, Intel Xeon)."]}